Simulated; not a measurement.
{"material": "amorphous SiO₂/largely crystalline HfO₂ with an oxide layer of 50% La and 50% Na", "family": "dipole layers between amorphous silica and largely crystalline hafnia", "design": {"dopant": "Na", "codopant": "La", "share": 50}, "added_cations_1e14_per_cm2": {"La": 3.63, "Na": 3.63}, "method": "Learned potentials made this structure. NEP89 quenched the two films, and PET-MAD relaxed them, and then, with every mass set to 25 u, melted the middle of the stack at 5000 K, held it at 3200 K for 4.5 ps, cooled it to 1400 K in 9 ps and then to 100 K, and relaxed it. r²SCAN at 500 eV (PAW, Γ point, dipole correction) then relaxed it for up to 12 steps, towards 0.12 eV/Å. Atoms tagged 0 stayed where the potentials put them, and those tagged 2 moved as one body. The undoped stacks' and crystalline oxides' values were calculated beforehand in the DFT code, with the same PAW files. A threshold shift is the vacuum step of a blank, which is the same stack with a layer of HfO₂, less this stack's.", "check_against_measurements": "This method missed its check: for six elements, differences between mean shifts were 0.32 V off, where 0.25 was allowed and predicting no change gives 0.44. That supports a large change's direction, and not its size. The other quantities are unchecked. No measured shift was compared for Na.", "limits": "There is no silicon channel, gate metal or fixed charge, and the layer was put at the interface by hand. The potentials have no explicit long-range electrostatics. PET-MAD's energies favour large dipoles more than r²SCAN's do, so it probably exaggerates differences between layers. The slab's free faces can set its gap. The melt's height is fixed by an assumed volume for each oxide, which the added thickness mostly repeats.", "note": "This is one small glass. Its step scatters from glass to glass by 0.6 to 1.2 V, depending on the layer, so only the mean of many is a prediction. A state's shares are as the DFT code divides it among the atoms, and another division would give other shares.", "zero_of_the_shifts": "The blank only adds HfO₂ to HfO₂, which should shift nothing, yet its vacuum step lies 0.26 ± 0.05 V from that of the stack with no layer, for an unknown cause. So the zero of these shifts is unsure by about that much, and those from the blank were mostly more negative than the measured ones.", "threshold_shift_of_all_cells_V": {"mean": -1.167, "standard_error": 0.083, "cells": 125, "mean_from_the_stack_with_no_layer": -0.897}, "r2SCAN": {"vacuum_step_hafnia_less_silica_eV": -0.917, "slab_gap_eV": 3.76, "highest_filled_state_shares": {"Si": 0.06, "O": 0.93, "Hf": 0.0, "Na": 0.01, "La": 0.0}, "lowest_empty_state_shares": {"Si": 0.15, "O": 0.59, "Hf": 0.04, "Na": 0.08, "La": 0.14}, "threshold_shift_V": -0.867, "largest_force_left_eV_per_angstrom": 0.095, "dopants": {"La": {"effective_coordination_number": 4.64, "oxygen_bond_angstrom": 2.385, "share_of_its_oxygens_on_Si": 0.79, "share_of_its_oxygens_on_Hf": 0.37}, "Na": {"effective_coordination_number": 4.43, "oxygen_bond_angstrom": 2.354, "share_of_its_oxygens_on_Si": 0.7, "share_of_its_oxygens_on_Hf": 0.55}}, "Si_O_Si_bridges": 39, "oxygens_on_one_Si": 19, "O_O_bonds": 0}, "structure_from_the_learned_potentials": {"cell_angstrom": [10.5, 10.5, 29.0], "elements": "Si Si Si O O Si O Si O O O O O Si O Si O Si O O O Si O O Si O O O O O Si Si Si O Si Si O Si O O O O Si O Si O O O O O Si Si O O O Si Si O O O Si O O Si O O O O O O O O O O Hf O Hf Hf Hf O O Hf O O O O O O Hf Hf O Hf Hf O O Hf Hf O O Hf Hf Hf O O O Hf O Hf O Hf Hf O O O O O Hf O O Hf O O O O O O O O O O Hf O O O O O Hf O O Hf O O O Hf O Na O Na Na O La O La Na O La O La O O", "tags": "0111111110000101010111011111001000110011111001111100000000010000100101112111222211211221122121221212212121112212111211221111212112112221212222211111111111111111", "positions_angstrom": [[6.223, 4.49, 6.618], [6.119, 4.576, 9.691], [9.282, 1.642, 10.588], [2.48, 2.728, 10.823], [8.742, 5.887, 15.748], [1.782, 4.146, 11.157], [0.859, 4.666, 9.867], [10.18, 2.968, 13.229], [10.423, 0.616, 10.121], [4.187, 0.811, 5.967], [7.568, 8.087, 6.069], [6.368, 3.982, 8.145], [7.666, 4.291, 5.87], [5.143, 4.285, 15.16], [9.73, 7.758, 7.55], [3.183, 1.366, 11.399], [4.166, 2.169, 8.161], [7.441, 9.155, 15.152], [9.373, 4.705, 7.804], [9.415, 1.891, 12.187], [3.783, 1.498, 12.859], [5.337, 7.254, 16.489], [4.89, 8.663, 6.422], [5.613, 3.76, 16.739], [10.257, 6.244, 16.128], [6.885, 6.045, 10.199], [0.362, 7.464, 15.205], [6.635, 9.031, 10.601], [3.679, 10.112, 8.26], [10.27, 10.38, 7.277], [7.221, 10.171, 9.531], [9.988, 9.17, 8.291], [6.169, 7.696, 6.878], [6.127, 0.39, 8.442], [6.138, 7.529, 10.051], [3.597, 6.176, 10.133], [9.416, 6.224, 5.52], [9.2, 7.764, 6.015], [9.39, 3.04, 9.798], [2.61, 6.768, 9.112], [4.681, 7.31, 10.712], [0.91, 5.077, 16.139], [0.937, 9.867, 10.473], [8.571, 9.499, 8.968], [10.389, 3.931, 8.817], [9.027, 3.995, 13.619], [7.783, 0.925, 10.466], [6.441, 3.525, 10.858], [0.837, 3.925, 12.455], [6.722, 0.075, 14.711], [9.216, 4.729, 6.174], [3.746, 9.859, 6.64], [6.428, 7.874, 8.501], [5.076, 3.48, 6.012], [2.205, 9.547, 6.1], [0.645, 10.102, 5.944], [0.906, 2.618, 6.275], [0.977, 9.071, 8.911], [0.717, 1.18, 5.472], [4.551, 4.958, 9.625], [3.995, 2.358, 6.541], [5.842, 6.102, 6.579], [2.51, 2.918, 6.149], [4.596, 0.791, 8.923], [4.578, 1.071, 10.509], [0.59, 2.769, 7.895], [10.373, 3.712, 5.598], [0.422, 8.935, 11.664], [10.183, 8.895, 5.249], [2.305, 0.09, 10.952], [8.377, 8.616, 13.94], [2.759, 5.416, 11.44], [9.77, 4.692, 21.929], [10.04, 9.017, 18.668], [6.412, 2.187, 19.674], [2.746, 3.622, 17.835], [1.021, 0.557, 22.222], [6.27, 8.466, 23.319], [2.766, 3.219, 23.321], [6.27, 9.939, 21.929], [4.491, 8.57, 19.879], [9.753, 2.454, 19.594], [6.269, 1.967, 21.736], [0.985, 6.282, 20.035], [8.014, 8.618, 19.886], [4.518, 1.922, 23.694], [1.02, 1.927, 23.694], [4.514, 0.815, 19.948], [6.136, 1.492, 16.051], [9.77, 3.221, 23.321], [2.771, 9.942, 21.935], [9.595, 7.284, 19.633], [6.267, 3.218, 23.32], [2.342, 8.964, 18.62], [1.02, 7.175, 23.695], [9.773, 8.47, 23.323], [4.242, 9.962, 18.278], [2.77, 1.97, 21.736], [6.435, 7.864, 15.445], [4.52, 0.555, 22.221], [4.517, 5.804, 22.214], [8.182, 10.104, 18.441], [6.273, 7.216, 21.732], [8.003, 0.806, 20.136], [8.016, 1.923, 23.692], [0.894, 10.393, 18.147], [9.925, 3.765, 18.096], [2.806, 2.269, 19.605], [8.021, 7.172, 23.688], [1.019, 5.809, 22.218], [6.287, 7.623, 19.643], [1.016, 4.369, 23.747], [2.794, 6.156, 18.095], [1.061, 0.871, 20.062], [3.617, 3.782, 14.882], [4.518, 4.364, 23.742], [1.059, 4.823, 18.272], [7.917, 3.378, 19.732], [9.776, 1.972, 21.737], [2.77, 8.468, 23.321], [6.014, 6.565, 17.86], [1.155, 3.456, 19.886], [1.147, 10.279, 16.121], [9.72, 1.059, 18.115], [8.018, 4.365, 23.743], [4.465, 0.713, 16.474], [9.772, 9.942, 21.934], [7.978, 6.146, 19.986], [6.245, 9.368, 18.323], [6.269, 4.689, 21.929], [2.896, 7.34, 19.692], [6.953, 1.394, 17.858], [4.521, 7.17, 23.688], [2.768, 7.219, 21.734], [9.78, 7.221, 21.735], [0.457, 1.997, 14.262], [8.018, 5.804, 22.216], [4.546, 5.89, 16.014], [2.767, 4.692, 21.932], [8.02, 0.554, 22.221], [4.522, 9.612, 23.746], [8.018, 9.614, 23.747], [1.022, 9.618, 23.751], [4.418, 4.883, 18.118], [4.718, 3.358, 19.446], [2.162, 5.331, 14.16], [5.955, 2.776, 14.541], [0.702, 6.997, 10.009], [2.186, 7.834, 16.509], [8.371, 9.558, 16.416], [10.49, 9.564, 14.224], [4.542, 6.004, 20.004], [6.181, 1.962, 12.411], [7.966, 4.838, 17.791], [2.641, 1.022, 18.048], [7.919, 6.005, 13.679], [4.279, 8.397, 16.857], [2.409, 2.05, 15.71], [10.212, 6.51, 17.792], [5.964, 5.193, 14.082]]}, "structure_after_r2SCAN": {"cell_angstrom": [10.5, 10.5, 29.0], "elements": "Si Si Si O O Si O Si O O O O O Si O Si O Si O O O Si O O Si O O O O O Si Si Si O Si Si O Si O O O O Si O Si O O O O O Si Si O O O Si Si O O O Si O O Si O O O O O O O O O O Hf O Hf Hf Hf O O Hf O O O O O O Hf Hf O Hf Hf O O Hf Hf O O Hf Hf Hf O O O Hf O Hf O Hf Hf O O O O O Hf O O Hf O O O O O O O O O O Hf O O O O O Hf O O Hf O O O Hf O Na O Na Na O La O La Na O La O La O O", "tags": "0111111110000101010111011111001000110011111001111100000000010000100101112111222211211221122121221212212121112212111211221111212112112221212222211111111111111111", "positions_angstrom": [[6.223, 4.49, 6.618], [6.166, 4.604, 9.681], [9.281, 1.663, 10.569], [2.456, 2.785, 10.792], [8.826, 6.296, 15.362], [1.769, 4.218, 11.097], [0.882, 4.721, 9.786], [10.111, 3.125, 13.132], [10.417, 0.635, 10.1], [4.187, 0.811, 5.967], [7.568, 8.087, 6.069], [6.368, 3.982, 8.145], [7.666, 4.291, 5.87], [5.194, 4.693, 14.684], [9.73, 7.758, 7.55], [3.119, 1.413, 11.382], [4.166, 2.169, 8.161], [7.509, 9.556, 14.706], [9.373, 4.705, 7.804], [9.384, 1.936, 12.158], [3.622, 1.527, 12.876], [5.405, 7.668, 16.048], [4.89, 8.663, 6.422], [5.719, 4.168, 16.255], [10.358, 6.614, 15.708], [6.905, 6.089, 10.2], [0.477, 7.786, 14.758], [6.624, 9.06, 10.59], [3.679, 10.112, 8.26], [10.27, 10.38, 7.277], [7.225, 10.173, 9.513], [9.988, 9.17, 8.291], [6.169, 7.696, 6.878], [6.127, 0.39, 8.442], [6.132, 7.557, 10.049], [3.626, 6.199, 10.077], [9.416, 6.224, 5.52], [9.2, 7.764, 6.015], [9.407, 3.067, 9.803], [2.707, 6.77, 8.982], [4.67, 7.348, 10.684], [0.972, 5.419, 15.718], [0.929, 9.879, 10.429], [8.571, 9.499, 8.968], [10.389, 3.931, 8.817], [8.94, 4.129, 13.476], [7.8, 0.94, 10.409], [6.574, 3.531, 10.775], [0.758, 4.06, 12.334], [6.806, 0.512, 14.31], [9.216, 4.729, 6.174], [3.746, 9.859, 6.64], [6.428, 7.874, 8.501], [5.076, 3.48, 6.012], [2.205, 9.547, 6.1], [0.645, 10.102, 5.944], [0.906, 2.618, 6.275], [0.977, 9.071, 8.911], [0.717, 1.18, 5.472], [4.593, 4.959, 9.665], [3.995, 2.358, 6.541], [5.842, 6.102, 6.579], [2.51, 2.918, 6.149], [4.596, 0.791, 8.923], [4.526, 1.091, 10.508], [0.59, 2.769, 7.895], [10.373, 3.712, 5.598], [0.423, 8.904, 11.569], [10.183, 8.895, 5.249], [2.269, 0.125, 10.935], [8.399, 9.006, 13.479], [2.736, 5.496, 11.367], [9.916, 5.13, 21.467], [10.166, 9.432, 18.194], [6.561, 2.629, 19.237], [2.876, 4.035, 17.407], [1.167, 0.995, 21.76], [6.416, 8.904, 22.857], [2.912, 3.657, 22.86], [6.416, 10.377, 21.468], [4.64, 8.973, 19.428], [9.878, 2.868, 19.14], [6.415, 2.405, 21.275], [1.127, 6.699, 19.587], [8.157, 9.048, 19.424], [4.664, 2.36, 23.232], [1.166, 2.365, 23.232], [4.652, 1.237, 19.509], [6.296, 1.994, 15.682], [9.916, 3.659, 22.86], [2.917, 10.38, 21.474], [9.736, 7.713, 19.178], [6.413, 3.656, 22.859], [2.466, 9.385, 18.241], [1.166, 7.613, 23.233], [9.919, 8.908, 22.861], [4.371, 10.374, 17.862], [2.916, 2.408, 21.274], [6.478, 8.308, 15.005], [4.665, 0.993, 21.759], [4.663, 6.242, 21.753], [8.33, 10.527, 17.978], [6.419, 7.654, 21.27], [8.163, 1.23, 19.675], [8.162, 2.361, 23.231], [1.04, 10.799, 17.724], [10.007, 4.213, 17.689], [2.949, 2.689, 19.138], [8.167, 7.61, 23.226], [1.165, 6.247, 21.757], [6.434, 8.055, 19.178], [1.162, 4.807, 23.286], [2.905, 6.573, 17.627], [1.212, 1.286, 19.616], [3.663, 4.219, 14.421], [4.664, 4.802, 23.281], [1.178, 5.221, 17.83], [8.048, 3.815, 19.345], [9.922, 2.41, 21.276], [2.916, 8.906, 22.859], [6.123, 6.991, 17.396], [1.285, 3.862, 19.433], [1.376, 10.554, 15.738], [9.879, 1.48, 17.647], [8.164, 4.803, 23.282], [4.689, 1.134, 16.115], [9.918, 10.38, 21.473], [8.118, 6.583, 19.513], [6.387, 9.805, 17.865], [6.415, 5.127, 21.467], [3.031, 7.742, 19.233], [7.165, 1.869, 17.43], [4.667, 7.608, 23.226], [2.914, 7.657, 21.273], [9.926, 7.659, 21.274], [0.446, 2.181, 14.132], [8.164, 6.242, 21.755], [4.623, 6.299, 15.568], [2.912, 5.13, 21.471], [8.165, 0.992, 21.76], [4.668, 10.05, 23.284], [8.164, 10.052, 23.285], [1.168, 10.056, 23.29], [4.516, 5.298, 17.658], [4.867, 3.767, 18.969], [2.265, 5.847, 13.86], [5.934, 3.154, 14.083], [0.806, 7.014, 9.918], [2.259, 8.29, 16.09], [8.505, 9.96, 15.928], [10.522, 9.938, 13.952], [4.673, 6.411, 19.539], [6.213, 1.921, 12.256], [8.061, 5.277, 17.368], [2.787, 1.432, 17.59], [8.035, 6.297, 13.293], [4.356, 8.807, 16.45], [2.611, 2.33, 15.196], [10.358, 6.937, 17.348], [6.037, 5.611, 13.646]]}, "run_times": ["melt and quench of 2 cells with the learned potential PET-MAD, 64 runs (160 atoms): 2,275 to 6,032 s each on 4 vCPUs (AMD EPYC, Intel Xeon).", "r²SCAN relaxation, 125 runs (160 atoms): 146 to 963 s each on 16 vCPUs (AMD EPYC, Intel Xeon).", "HSE06 single point, 4 runs (160 atoms): 442 to 851 s each on 16 vCPUs (AMD EPYC, Intel Xeon)."]}